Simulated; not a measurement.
{"material": "amorphous SiO₂/largely crystalline HfO₂ with an oxide layer of 75% C and 25% La", "family": "dipole layers between amorphous silica and largely crystalline hafnia", "design": {"dopant": "La", "codopant": "C", "share": 75}, "added_cations_1e14_per_cm2": {"C": 5.44, "La": 1.81}, "method": "Learned potentials made this structure. NEP89 quenched the two films, and PET-MAD relaxed them, and then, with every mass set to 25 u, melted the middle of the stack at 5000 K, held it at 3200 K for 4.5 ps, cooled it to 1400 K in 9 ps and then to 100 K, and relaxed it. r²SCAN at 500 eV (PAW, Γ point, dipole correction) then relaxed it for up to 12 steps, towards 0.12 eV/Å. Atoms tagged 0 stayed where the potentials put them, and those tagged 2 moved as one body. The undoped stacks' and crystalline oxides' values were calculated beforehand in the DFT code, with the same PAW files. A threshold shift is the vacuum step of a blank, which is the same stack with a layer of HfO₂, less this stack's. In trials with C alone, no chain of bonds joined the silica to the hafnia in 12 of 16 cells. The shift of such a cell is that of two separate faces with the oxide between them, and not of a bonded gate stack. About half of the carbon was free CO₂.", "check_against_measurements": "This method missed its check: for six elements, differences between mean shifts were 0.32 V off, where 0.25 was allowed and predicting no change gives 0.44. That supports a large change's direction, and not its size. The other quantities are unchecked.", "limits": "There is no silicon channel, gate metal or fixed charge, and the layer was put at the interface by hand. The potentials have no explicit long-range electrostatics. PET-MAD's energies favour large dipoles more than r²SCAN's do, so it probably exaggerates differences between layers. The slab's free faces can set its gap. The melt's height is fixed by an assumed volume for each oxide, which the added thickness mostly repeats.", "note": "This is one small glass. Its step scatters from glass to glass by 0.6 to 1.2 V, depending on the layer, so only the mean of many is a prediction. A state's shares are as the DFT code divides it among the atoms, and another division would give other shares.", "zero_of_the_shifts": "The blank only adds HfO₂ to HfO₂, which should shift nothing, yet its vacuum step lies 0.26 ± 0.05 V from that of the stack with no layer, for an unknown cause. So the zero of these shifts is unsure by about that much, and those from the blank were mostly more negative than the measured ones.", "r2SCAN": {"vacuum_step_hafnia_less_silica_eV": -1.168, "slab_gap_eV": 4.581, "highest_filled_state_shares": {"Si": 0.0, "O": 0.95, "Hf": 0.05, "C": 0.0, "La": 0.0}, "lowest_empty_state_shares": {"Si": 0.0, "O": 0.4, "Hf": 0.58, "C": 0.0, "La": 0.02}, "threshold_shift_V": -0.914, "largest_force_left_eV_per_angstrom": 1.193, "dopants": {"C": {"effective_coordination_number": 2.29, "oxygen_bond_angstrom": 1.197, "share_of_its_oxygens_on_Si": 0.14, "share_of_its_oxygens_on_Hf": 0.21}, "La": {"effective_coordination_number": 4.75, "oxygen_bond_angstrom": 2.384, "share_of_its_oxygens_on_Si": 0.25, "share_of_its_oxygens_on_Hf": 0.38}}, "Si_O_Si_bridges": 46, "oxygens_on_one_Si": 4, "O_O_bonds": 0}, "structure_from_the_learned_potentials": {"cell_angstrom": [10.5, 10.5, 30.0], "elements": "Si Si Si O O Si O Si O O O O O Si O Si O Si O O O Si O O Si O O O O O Si Si Si O Si Si O Si O O O O Si O Si O O O O O Si Si O O O Si Si O O O Si O O Si O O O O O O O O Hf O O O Hf O O O O O O O O O O O Hf Hf O O O O Hf O Hf Hf Hf Hf Hf O O O O Hf O Hf O Hf Hf O O O O Hf O O Hf O Hf Hf Hf O O Hf Hf O Hf Hf O O O O Hf O O O O O O O O O O C O O O C O C O O C O C O O O O La O La C O O", "tags": "10000010011110101010001000001111110011000001101000111111111011110110100012221221221222211111122111212121121212221121112221122111221221211122122111111111111111111111111", "positions_angstrom": [[4.229, 6.177, 11.846], [4.351, 6.326, 8.788], [2.448, 8.462, 7.939], [2.838, 4.144, 6.099], [7.627, 9.33, 5.242], [5.653, 1.527, 7.689], [5.151, 0.748, 9.005], [7.677, 0.293, 5.936], [6.146, 0.677, 6.369], [0.547, 4.235, 12.446], [9.992, 8.817, 13.076], [3.839, 6.305, 10.294], [2.602, 10.12, 12.567], [7.079, 5.138, 6.042], [8.515, 10.258, 11.618], [1.261, 4.443, 6.349], [2.029, 3.891, 10.321], [0.442, 7.311, 6.29], [4.486, 9.515, 10.919], [1.574, 8.473, 6.556], [0.241, 3.421, 5.548], [9.214, 2.897, 5.864], [8.44, 5.031, 12.106], [8.537, 1.519, 5.205], [8.112, 7.9, 5.872], [5.745, 7.101, 8.63], [7.882, 7.853, 7.492], [10.353, 6.924, 7.741], [9.895, 3.941, 10.108], [8.927, 0.037, 15.011], [0.184, 7.45, 9.31], [9.019, 8.719, 11.766], [7.437, 6.202, 11.549], [0.713, 6.111, 10.023], [7.291, 6.694, 8.482], [4.309, 4.074, 6.778], [3.854, 7.576, 12.561], [9.851, 9.163, 14.646], [3.362, 9.729, 8.287], [4.557, 2.524, 7.09], [8.149, 4.062, 5.48], [8.451, 0.153, 7.354], [8.473, 1.536, 8.222], [9.691, 8.216, 10.36], [3.943, 10.421, 9.657], [7.405, 5.312, 7.633], [1.402, 8.489, 9.176], [3.285, 7.091, 7.854], [7.002, 2.208, 8.292], [9.685, 7.836, 5.437], [4.001, 9.227, 12.504], [9.583, 3.934, 11.709], [7.799, 6.325, 9.958], [3.27, 4.942, 12.431], [9.026, 2.43, 12.015], [9.402, 1.059, 11.204], [2.062, 0.891, 11.712], [9.145, 1.237, 9.637], [0.463, 0.763, 11.519], [4.376, 4.826, 8.212], [2.099, 3.877, 11.946], [5.865, 5.882, 11.905], [2.396, 2.345, 12.427], [0.781, 4.568, 9.534], [0.984, 4.418, 7.969], [2.79, 0.885, 10.262], [4.834, 9.631, 13.817], [9.368, 2.627, 7.462], [7.83, 7.668, 12.14], [7.318, 6.586, 5.307], [1.026, 5.926, 5.711], [5.529, 4.662, 5.852], [1.224, 9.813, 20.738], [3.832, 6.37, 22.972], [6.319, 1.123, 24.732], [3.832, 9.869, 22.974], [6.664, 2.857, 20.657], [6.361, 6.37, 22.775], [1.114, 6.366, 22.796], [5.224, 4.628, 21.134], [6.318, 4.621, 24.729], [3.519, 1.116, 24.792], [5.22, 1.161, 21.053], [8.759, 8.118, 24.795], [1.073, 4.616, 24.752], [6.319, 8.126, 24.725], [9.088, 2.863, 22.98], [0.051, 2.868, 19.116], [6.594, 9.864, 20.632], [4.063, 7.951, 19.257], [5.217, 8.094, 21.09], [10.493, 4.543, 21.113], [0.158, 9.775, 19.043], [6.361, 9.877, 22.771], [2.37, 6.367, 24.375], [3.476, 8.591, 17.442], [1.41, 6.363, 20.619], [9.22, 4.609, 19.503], [10.206, 1.114, 23.275], [9.167, 1.145, 19.358], [7.612, 9.868, 24.36], [2.484, 8.243, 20.539], [1.115, 9.868, 22.794], [5.373, 2.983, 19.101], [2.814, 6.244, 19.101], [2.37, 2.865, 24.375], [7.728, 8.099, 20.898], [10.203, 4.614, 23.278], [7.773, 1.125, 20.878], [7.611, 6.367, 24.362], [2.37, 9.867, 24.376], [9.088, 9.866, 22.978], [10.456, 8.102, 21.128], [1.422, 1.919, 15.766], [6.363, 2.866, 22.772], [1.366, 2.871, 20.584], [2.491, 4.607, 20.972], [8.079, 2.873, 19.092], [7.611, 2.864, 24.361], [3.519, 8.117, 24.791], [4.95, 4.619, 23.256], [3.976, 4.609, 19.531], [6.633, 6.362, 20.659], [1.116, 2.861, 22.793], [3.834, 2.868, 22.976], [9.158, 8.044, 19.431], [4.206, 1.288, 19.098], [5.308, 6.329, 19.113], [4.949, 8.121, 23.253], [4.951, 1.119, 23.255], [2.858, 2.93, 19.171], [1.074, 8.118, 24.752], [8.757, 4.614, 24.793], [10.02, 2.901, 14.89], [10.204, 8.117, 23.277], [7.773, 4.598, 20.951], [0.027, 1.114, 21.071], [8.094, 9.863, 19.173], [1.075, 1.119, 24.752], [8.761, 1.114, 24.794], [9.394, 0.829, 17.083], [9.089, 6.366, 22.983], [3.518, 4.618, 24.79], [9.195, 8.06, 17.311], [8.78, 7.979, 15.157], [1.782, 5.88, 14.825], [7.074, 8.102, 16.592], [9.308, 4.696, 17.076], [5.206, 9.846, 19.125], [8.537, 4.821, 16.21], [0.73, 9.331, 15.386], [8.509, 0.499, 16.218], [1.856, 4.806, 15.268], [8.038, 6.304, 19.138], [0.466, 2.415, 15.329], [2.496, 0.628, 19.991], [4.533, 5.491, 16.354], [1.716, 6.951, 14.407], [4.805, 6.339, 15.625], [7.779, 4.952, 15.358], [3.841, 0.793, 17.203], [5.244, 9.697, 16.074], [4.239, 4.63, 17.077], [1.708, 10.152, 17.175], [8.307, 8.051, 16.414], [7.28, 0.611, 16.397], [0.015, 6.32, 19.222]]}, "structure_after_r2SCAN": {"cell_angstrom": [10.5, 10.5, 30.0], "elements": "Si Si Si O O Si O Si O O O O O Si O Si O Si O O O Si O O Si O O O O O Si Si Si O Si Si O Si O O O O Si O Si O O O O O Si Si O O O Si Si O O O Si O O Si O O O O O O O O Hf O O O Hf O O O O O O O O O O O Hf Hf O O O O Hf O Hf Hf Hf Hf Hf O O O O Hf O Hf O Hf Hf O O O O Hf O O Hf O Hf Hf Hf O O Hf Hf O Hf Hf O O O O Hf O O O O O O O O O O C O O O C O C O O C O C O O O O La O La C O O", "tags": "10000010011110101010001000001111110011000001101000111111111011110110100012221221221222211111122111212121121212221121112221122111221221211122122111111111111111111111111", "positions_angstrom": [[4.19, 6.161, 11.848], [4.351, 6.326, 8.788], [2.448, 8.462, 7.939], [2.838, 4.144, 6.099], [7.627, 9.33, 5.242], [5.653, 1.527, 7.689], [5.185, 0.722, 8.996], [7.677, 0.293, 5.936], [6.146, 0.677, 6.369], [0.525, 4.213, 12.449], [10.344, 8.387, 12.522], [3.834, 6.277, 10.289], [2.73, 10.188, 12.573], [7.079, 5.138, 6.042], [8.649, 10.212, 11.698], [1.261, 4.443, 6.349], [2.001, 3.926, 10.322], [0.442, 7.311, 6.29], [4.489, 9.434, 10.846], [1.574, 8.473, 6.556], [0.241, 3.421, 5.548], [9.214, 2.897, 5.864], [8.404, 5.001, 12.106], [8.537, 1.519, 5.205], [8.112, 7.9, 5.872], [5.745, 7.101, 8.63], [7.882, 7.853, 7.492], [10.353, 6.924, 7.741], [9.876, 3.925, 10.107], [9.445, -0.872, 14.68], [0.165, 7.457, 9.261], [9.052, 8.644, 11.563], [7.411, 6.182, 11.544], [0.628, 6.128, 10.038], [7.291, 6.694, 8.482], [4.309, 4.074, 6.778], [3.725, 7.548, 12.526], [10.469, 8.407, 14.125], [3.362, 9.729, 8.287], [4.557, 2.524, 7.09], [8.149, 4.062, 5.48], [8.451, 0.153, 7.354], [8.473, 1.536, 8.222], [9.493, 8.264, 10.042], [3.969, 10.405, 9.636], [7.405, 5.312, 7.633], [1.414, 8.465, 9.188], [3.285, 7.091, 7.854], [7.002, 2.208, 8.292], [9.685, 7.836, 5.437], [4.042, 9.173, 12.437], [9.564, 3.917, 11.71], [7.757, 6.26, 9.955], [3.254, 4.928, 12.442], [9.04, 2.4, 12.021], [9.46, 1.042, 11.211], [2.134, 0.919, 11.696], [9.12, 1.206, 9.651], [0.538, 0.788, 11.473], [4.376, 4.826, 8.212], [2.078, 3.889, 11.942], [5.837, 5.915, 11.931], [2.449, 2.37, 12.401], [0.747, 4.586, 9.533], [0.984, 4.418, 7.969], [2.856, 0.9, 10.25], [5.062, 9.435, 13.646], [9.368, 2.627, 7.462], [7.836, 7.673, 12.069], [7.318, 6.586, 5.307], [1.026, 5.926, 5.711], [5.529, 4.662, 5.852], [2.263, 8.798, 20.162], [4.877, 5.305, 22.386], [7.364, 0.059, 24.145], [4.877, 8.804, 22.388], [7.679, 1.808, 20.075], [7.407, 5.305, 22.188], [2.16, 5.301, 22.209], [6.258, 3.566, 20.535], [7.363, 3.556, 24.142], [4.565, 0.051, 24.206], [6.26, 0.09, 20.488], [9.804, 7.053, 24.208], [2.119, 3.552, 24.165], [7.364, 7.061, 24.138], [10.134, 1.798, 22.394], [1.072, 1.816, 18.587], [7.618, 8.808, 20.049], [5.135, 6.886, 18.624], [6.249, 7.017, 20.484], [11.543, 3.546, 20.54], [1.25, 8.772, 18.425], [7.406, 8.812, 22.184], [3.416, 5.302, 23.789], [4.569, 7.474, 16.792], [2.447, 5.318, 20.019], [10.258, 3.552, 18.964], [11.251, 0.05, 22.689], [10.185, 0.118, 18.825], [8.657, 8.803, 23.773], [3.522, 7.27, 19.825], [2.161, 8.803, 22.208], [6.364, 1.884, 18.531], [3.849, 5.199, 18.496], [3.416, 1.8, 23.788], [8.764, 7.037, 20.334], [11.248, 3.55, 22.691], [8.775, 0.075, 20.305], [8.657, 5.303, 23.776], [3.416, 8.802, 23.789], [10.133, 8.801, 22.392], [11.516, 7.062, 20.532], [2.306, 0.896, 15.597], [7.408, 1.801, 22.186], [2.435, 1.792, 20.015], [3.539, 3.561, 20.368], [9.096, 1.847, 18.541], [8.656, 1.799, 23.775], [4.564, 7.052, 24.205], [5.995, 3.554, 22.669], [5.005, 3.556, 18.923], [7.664, 5.297, 20.078], [2.161, 1.796, 22.206], [4.879, 1.803, 22.39], [10.18, 6.99, 18.869], [5.136, 0.256, 18.638], [6.358, 5.246, 18.505], [5.994, 7.056, 22.667], [5.996, 0.054, 22.669], [3.854, 1.915, 18.533], [2.12, 7.054, 24.166], [9.803, 3.549, 24.206], [10.977, 1.83, 14.523], [11.25, 7.052, 22.691], [8.81, 3.546, 20.396], [1.003, 0.034, 20.507], [9.145, 8.799, 18.638], [2.12, 0.054, 24.166], [9.806, 0.049, 24.207], [10.247, -0.118, 16.628], [10.134, 5.302, 22.396], [4.563, 3.554, 24.204], [10.124, 7.035, 16.738], [9.598, 7.066, 14.604], [2.344, 4.962, 15.866], [7.964, 7.16, 16.122], [10.166, 3.657, 16.529], [6.202, 8.806, 18.55], [9.225, 3.664, 15.836], [1.426, 8.572, 14.659], [9.238, -0.368, 15.903], [2.495, 3.843, 16.075], [9.087, 5.255, 18.583], [1.381, 1.358, 15.068], [3.515, -0.176, 19.805], [5.523, 4.413, 15.642], [2.199, 6.075, 15.61], [5.609, 5.271, 14.873], [8.312, 3.682, 15.136], [4.62, -0.328, 16.808], [6.134, 8.883, 15.63], [5.418, 3.535, 16.404], [2.637, 8.828, 16.481], [9.183, 7.08, 15.89], [8.056, -0.166, 16.227], [1.074, 5.273, 18.602]]}, "run_times": ["melt and quench of 2 cells with the learned potential PET-MAD, 64 runs (167 atoms): 2,798 to 6,594 s each on 4 vCPUs (AMD EPYC, Intel Xeon).", "r²SCAN relaxation, 121 runs (167 atoms): 194 to 1,022 s each on 16 vCPUs (AMD EPYC, Intel Xeon).", "HSE06 single point, 4 runs (167 atoms): 457 to 934 s each on 16 vCPUs (AMD EPYC, Intel Xeon)."]}